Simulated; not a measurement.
{"formula": "Hf6CoPt2", "space_group": "Amm2", "property": "plasma frequency and Fermi velocity", "method": {"name": "r²SCAN", "program": "The DFT code and BoltzTraP2 26.3.1", "known_error": "In our tests on 28 metals, its plasma frequencies missed the measured ones by 13% in the median and were mostly too high, most of all in the magnets Fe and FeSn, at 1.7 and 2.6 times the measured."}, "notes": ["BoltzTraP2 interpolated the bands from 1426 irreducible k-points. The sums over the Fermi surface are at 300 K, without spin–orbit coupling. The plasma frequency is Drude's, unscreened. All electrons are taken to have one mean free path λ, which isn't calculated. Correlations that make electrons heavier are left out.", "The remaining notes are on the crystal's structure and ground state.", "r²SCAN puts the magnetic metals Cr, Fe and Co too low in energy beside many of their compounds, so one that has been made can seem unstable, most of all where that element is among its competing phases."], "structure": {"cell": {"a": 3.372, "b": 13.681, "c": 7.443}, "sites": [["Hf", "2a", 0, 0, 0], ["Hf", "2b", 0.5, 0, 0.3557], ["Hf", "4d", 0, 0.192, 0.3516], ["Hf", "4e", 0.5, 0.1291, 0.6954], ["Co", "2a", 0, 0, 0.6222], ["Pt", "4e", 0.5, 0.1611, 0.0581]], "relaxed_in": "r²SCAN", "starting_structure": "a calculated one from the Alexandria database"}, "values": {"plasma_frequency_eV": 2.52, "rms_fermi_velocity_1e5_m_per_s": 2.29, "resistivity_times_mean_free_path_1e-16_ohm_m2": 19.9, "lowest_plasma_frequency_eV": 1.51, "highest_plasma_frequency_eV": 3.75, "resistivity_times_mean_free_path_along_best_axis_1e-16_ohm_m2": 9.91, "resistivity_times_mean_free_path_along_worst_axis_1e-16_ohm_m2": 43.5}, "ground_state": {"method": "r²SCAN", "program": "dft", "energy_above_hull_meV_per_atom": 90, "magnetic_order": "none"}, "notes_on_the_results": {"notes": ["The plasma frequency is 3.75 eV along a, 1.64 along c and 1.51 along b, with a root mean square of 2.52. On their own k-mesh, these sums have 0.88 states per eV and atom at the Fermi level.", "The resistivity times λ is 9.91 × 10⁻¹⁶ Ω m² along a, 37.4 along c and 43.5 along b, with a harmonic mean of 19.9."]}, "run_times": {"this_property": ["r²SCAN single point with band energies (9 atoms, 256 k-points, bands at 84 k-points): 56 s on 4 vCPUs (Intel Xeon).", "r²SCAN single point with band energies, 7 runs (9 atoms, 256 k-points): from 27 s (bands at 320 k-points) to 88 s (bands at 713 k-points) on 16 vCPUs, summing to 5.7 min.", "BoltzTraP2, band interpolation and Boltzmann transport, 4 runs (9 atoms, 10 bands): from 3 s (84 irreducible k-points) to 11 s (1,426 irreducible k-points) on 4 vCPUs (AMD EPYC), summing to 21 s.", "Together these used 96 vCPU-minutes."]}}